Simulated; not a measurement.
{"formula": "YScO2Se", "space_group": "P2_1/m", "property": "point defect", "of": {"defect": "Se on O's site", "site": ["O", "2e", 0.9691, 0.25, 0.1038]}, "method": {"name": "r²SCAN supercell at one k-point, searched from several starting structures in PBEsol, relaxed in VASP, given its energies by single points in our DFT code, corrected for its size, and set against HSE06's band edges", "program": "VASP 6.6.1 for the supercells' structures, with our DFT code for their energies, our DFT code for the band edges and the permittivity, and pydefect 0.10.1 for the correction", "known_error": "This sort of defect wasn't checked systematically, but donors' levels deeper than 0.1 eV were 0.4 eV from measured ones on average, and anion vacancies' 0.6 eV; formation energies were 0.5 eV off for Schottky and Frenkel pairs, nearly all in halides, and a like calculation of neutral oxygen vacancies was 0.8 eV off. All those tests but the oxygen vacancies' had VASP's energies for the supercells, and not our DFT code's. The cells weren't relaxed again in our DFT code, which would usually change the energies only slightly."}, "notes": ["The remaining notes are on the crystal's structure and ground state.", "The gap in r²SCAN is typically 20 to 30% too narrow, by our tests."], "values": {"host_band_gap_eV": 3.25, "stable_charges": [2, 0], "transition_levels": [{"charges": "+2/0", "above_valence_band_eV": 1.35, "below_conduction_band_eV": 1.9}], "formation_energy_with_fermi_level_at_valence_band_top_eV": {"+4": null, "+3": 0.31, "+2": -0.2, "+1": 1.67, "0": 2.5}, "formation_energy_with_fermi_level_in_mid_gap_eV": 2.5, "growth_for_these_energies": {"favours_the_defect": "most", "chemical_potentials_from_elements_at_0_K_eV": {"Se": 0.0, "O": -3.06}, "in_equilibrium_with": ["solid Y₂Se₃ from the Materials Project", "solid Y₂O₂Se from the Materials Project"]}}, "structure": {"cell": {"a": 6.378, "b": 3.935, "c": 7.322, "beta": 110.66}, "sites": [["Y", "2e", 0.1879, 0.25, 0.4343], ["Sc", "2e", 0.1562, 0.25, 0.9269], ["O", "2e", 0.9691, 0.25, 0.1038], ["O", "2e", 0.9861, 0.25, 0.6333], ["Se", "2e", 0.5328, 0.25, 0.2551]], "relaxed_in": "r²SCAN", "starting_structure": "a calculated one from the Alexandria database"}, "ground_state": {"method": "r²SCAN", "program": "our DFT code", "energy_above_hull_meV_per_atom": 5, "magnetic_order": "none"}, "notes_on_the_results": {"notes": ["Charges from +4 to −2 were calculated, in a supercell of 60 atoms whose images lie 10.1 Å apart. There, at one mean-value k-point, away from Γ, VASP relaxed 27 defect structures with PBEsol, and then, with r²SCAN, the best at each charge that the defect held. A relaxation stops, often at its first step in the second functional, once it is predicted to gain under 4 meV more in the first or 8 meV in the second, and that gain is counted. One that runs out of steps may have up to 50 meV left. The size correction (after Kumagai and Oba) uses a static permittivity of 11 to 21 by axis. Of two sites it is on the one that is lowest at a charge of 0, by 1.06 eV in PBEsol. Its other charges were started only there, and on another site its levels may differ.", "Aligned by the mean electrostatic potential, HSE06's valence-band top lies 0.29 eV below r²SCAN's, and its conduction-band bottom 0.25 eV above r²SCAN's, whose gap is 2.70 eV with the supercell's settings. Unless it is said below, a deep level stays put while those edges move, so its depth changes by that edge's shift.", "The formation energies and levels are from single points in our DFT code with r²SCAN, at the same k-point, on the structures that VASP relaxed: the perfect cell's and the defect's at charges of +4, +3, +2, +1 and 0, and also as the trapped hole distorts it. The elements' energies are our DFT code's too, as the chemical potentials are. The structures, the spins and the orbitals that decide which states count are VASP's. So are r²SCAN's own gap and band edges above.", "The level (+2/0) takes more than one electron at once (negative U), and there the charge +1 lies 0.52 eV higher.", "At a charge of 0, it has 3 Sc at 2.46 to 2.49 Å, 4 O at 2.80 to 2.98 Å and 1 Y at 2.82 Å, where O had 3 Sc at 2.05 to 2.11 Å, 1 Y at 2.33 Å and 4 O at 2.60 to 2.70 Å, and lies 0.7 Å off the site. At a charge of +2, it has 2 Se at 2.45 to 2.98 Å, 2 Sc at 2.78 to 2.97 Å and 1 Y at 2.89 Å, where O had 3 Sc at 2.05 to 2.11 Å and 1 Y at 2.33 Å (of which 1 Y is now 5.47 Å away and 2 Sc are now 3.68 to 4.06 Å away), and lies 3.0 Å off the site, and one Se atom has moved 1.2 Å off its site.", "At a charge of +4 it or the atoms near it can rearrange, but the best such structure that was found didn't come out stable: it has 3 Y at 2.92 to 3.35 Å, 3 Se at 2.94 to 3.48 Å, 3 Sc at 3.00 to 3.08 Å and 4 O at 3.29 to 3.48 Å, where O had 3 Sc at 2.05 to 2.11 Å, 1 Y at 2.33 Å, 3 O at 2.60 to 3.48 Å and 1 Se at 3.34 Å (of which 1 Y is now 5.27 Å away and 1 Sc is now 3.79 Å away), and lies 2.8 Å off the site, and 2 Se atoms have moved 1.0 to 1.1 Å off their sites, and two Se have formed a bond of 2.53 Å.", "These energies put the crystal 5 meV per atom above its competing phases of other formulas, which is within the functional's error, so it is taken as level with them, which narrows the chemical potentials' range or fixes them.", "O₂ is taken as no richer than at 1000 K and 1 bar, and all else is at 0 K. With the Fermi level near enough to the valence-band top its energy may be below zero, and if so it would form until it had pushed the Fermi level back. The supercell's shape and volume were held, and the strain around this Se reaches its images, so the formation energies may be too high or too low.", "At a charge of +3, where it isn't stable, the last carriers may be the band's own, which only so small a cell holds near the defect. The size correction reaches 2.1 eV, so the energy at a charge of +4 is less sure. At a charge of +2 it has moved so far that it is really an interstitial beside a vacancy. An electron that might trap itself beside it wasn't sought. Only the nearest neighbours are listed, so longer bonds may be left out. HSE06 often makes so wide a gap too narrow, by a few tenths of an eV or, in the widest, by over 2 eV, so levels may lie further from one edge or both than is given, and one just inside the true gap may be missed. The edges' error also passes into the formation energies of charged states, and of those with a shallow or localised carrier.", "At one or more charges, the potentials at the distant atoms, on which the correction for the supercell's size is aligned, disagree among themselves. So that correction is unusually uncertain there, and the values that it's likeliest to spoil aren't given.", "With two or more holes, this defect may have a lower structure than the search found, since the atoms around it can then bond or move in more ways than were tried. So the values that this is likeliest to change aren't given, and the others are for the structures that were found."]}, "run_times": {"this_property": ["Our DFT code, r²SCAN single point (10 atoms, 54 k-points): 9 s on 4 vCPUs (AMD EPYC).", "Our DFT code, HSE06 single point with band energies (10 atoms, 54 k-points, bands at 3 k-points): 46 s on 16 vCPUs (AMD EPYC).", "Our DFT code, r²SCAN single point with band energies (10 atoms, 120 k-points, bands at 4 k-points): 12 s on 4 vCPUs (AMD EPYC).", "Our DFT code, r²SCAN DFPT Γ-point phonons, permittivity and Born charges with their ground state (10 atoms, 54 k-points, further k-points of its own for the field's response): 26 s on 16 vCPUs (AMD EPYC).", "pydefect, finite-size charge corrections, 30 runs: 2 to 4 s each on 4 vCPUs, summing to 70 s.", "Our DFT code, r²SCAN single point, 7 runs (60 atoms, 1 k-point): from 18 s (charged cell) to 38 s (spin-polarised, charged cell) on 4 vCPUs (Intel Xeon), summing to 2.7 min.", "Our DFT code, r²SCAN single point with band energies (10 atoms, 120 k-points, bands at 16 k-points): 10 s on 4 vCPUs (Intel Xeon).", "Its runs, timed or not, include those on the perfect crystal, and any on an element, but not those behind its hull of competing phases."]}}